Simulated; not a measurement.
{"formula": "C22H22MnN8O6S2", "space_group": "P-1", "property": "infrared spectrum", "method": {"name": "r²SCAN+rVV10, from the harmonic vibrations at Γ and the Born charges, with those charges from Berry phases, and with the electronic permittivity in HSE06", "program": "dft", "known_error": "In our tests of r²SCAN on 200 measured infrared and Raman lines of 41 crystals, half of the frequencies were within 1.6% and nine in ten within 7%, soft ones worst, but no intensity was compared with a measurement; none of those tests was on a magnet."}, "notes": ["In our tests HSE06's electronic permittivity was 5% below the measured one in MnO, and 7 to 25% below PBEsol+U's in four oxides.", "By symmetry, the optical modes are 90Ag, seen in Raman spectra alone; and 90Au, seen in infrared spectra alone.", "Only a few kinds of bond are examined in naming a mode's motion, so it may also stretch others.", "The lines are at their harmonic, transverse frequencies. Stability away from Γ wasn't calculated. Intensities are areas, averaged over directions and for a mole of the formula as it's written. A relative one has the largest as 100, and is null where symmetry forbids the line. Only the main shares of the kinetic energy are given.", "Harmonic stretches of bonds to H lie several per cent above the real ones.", "The remaining notes are on the crystal's structure and ground state.", "Without a U, the gap in r²SCAN+rVV10 of a compound with moments on an open d shell can be several times too narrow.", "r²SCAN+rVV10 can choose the wrong magnetic order, or give one to a crystal that really has none."], "caution": "Some of these results are doubtful; see the notes after them.", "values": {"infrared_active_lines": 90, "strongest_line_cm-1": 3327, "its_intensity_km_per_mol": 4374, "total_intensity_km_per_mol": 16934, "highest_polar_longitudinal_frequency_cm-1": 3351, "lines": [{"frequency_cm-1": 34, "symmetry": "Ag", "relative_intensity": null, "raman_active": true, "kinetic_energy": "C 46%, N 21%, O 17%"}, {"frequency_cm-1": 34, "symmetry": "Au", "relative_intensity": 0, "raman_active": false, "kinetic_energy": "C 74%, H 17%", "motion": "turns C₃H₄N₂ groups"}, {"frequency_cm-1": 48, "symmetry": "Ag", "relative_intensity": null, "raman_active": true, "kinetic_energy": "C 68%, N 18%", "motion": "shifts C₃H₄N₂ groups"}, {"frequency_cm-1": 55, "symmetry": "Au", "relative_intensity": 0, "raman_active": false, "kinetic_energy": "C 40%, N 27%"}, {"frequency_cm-1": 64, "symmetry": "Ag", "relative_intensity": null, "raman_active": true, "kinetic_energy": "C 58%, N 19%"}, {"frequency_cm-1": 68, "symmetry": "Au", "relative_intensity": 0, "raman_active": false, "kinetic_energy": "C 63%, O 15%"}, {"frequency_cm-1": 70, "symmetry": "Ag", "relative_intensity": null, "raman_active": true, "kinetic_energy": "O 39%, C 30%, N 18%"}, {"frequency_cm-1": 73, "symmetry": "Ag", "relative_intensity": null, "raman_active": true, "kinetic_energy": "C 56%, N 16%"}, {"frequency_cm-1": 75, "symmetry": "Au", "relative_intensity": 0, "raman_active": false, "kinetic_energy": "C 51%"}, {"frequency_cm-1": 81, "symmetry": "Au", "relative_intensity": 0, "raman_active": false, "kinetic_energy": "C 44%, N 25%, O 18%", "motion": "shifts C₃H₄N₂ groups"}, {"frequency_cm-1": 87, "symmetry": "Ag", "relative_intensity": null, "raman_active": true, "kinetic_energy": "C 33%, O 26%, N 24%"}, {"frequency_cm-1": 91, "symmetry": "Au", "relative_intensity": 0, "raman_active": false, "kinetic_energy": "C 45%, N 29%"}, {"frequency_cm-1": 93, "symmetry": "Ag", "relative_intensity": null, "raman_active": true, "kinetic_energy": "C 55%, N 23%", "motion": "shifts C₃H₄N₂ groups"}, {"frequency_cm-1": 98, "symmetry": "Au", "relative_intensity": 0, "raman_active": false, "kinetic_energy": "C 50%, N 33%", "motion": "shifts C₃H₄N₂ groups"}, {"frequency_cm-1": 104, "symmetry": "Au", "relative_intensity": 0, "raman_active": false, "kinetic_energy": "C 35%, N 22%, O 21%"}, {"frequency_cm-1": 114, "symmetry": "Ag", "relative_intensity": null, "raman_active": true, "kinetic_energy": "C 38%, O 31%, N 23%"}, {"frequency_cm-1": 117, "symmetry": "Ag", "relative_intensity": null, "raman_active": true, "kinetic_energy": "C 46%, N 29%, H 15%", "motion": "turns C₃H₄N₂ groups"}, {"frequency_cm-1": 120, "symmetry": "Au", "relative_intensity": 0, "raman_active": false, "kinetic_energy": "O 42%, C 33%, N 15%", "motion": "bends C₁₀H₆O₆S₂ groups"}, {"frequency_cm-1": 125, "symmetry": "Ag", "relative_intensity": null, "raman_active": true, "kinetic_energy": "C 37%, O 26%, N 21%"}, {"frequency_cm-1": 128, "symmetry": "Au", "relative_intensity": 0, "raman_active": false, "kinetic_energy": "C 36%, N 19%, O 17%"}, {"frequency_cm-1": 135, "symmetry": "Ag", "relative_intensity": null, "raman_active": true, "kinetic_energy": "C 44%, N 39%", "motion": "turns C₃H₄N₂ groups"}, {"frequency_cm-1": 140, "symmetry": "Au", "relative_intensity": 0, "raman_active": false, "kinetic_energy": "N 48%, C 29%", "motion": "turns C₃H₄N₂ groups"}, {"frequency_cm-1": 141, "symmetry": "Ag", "relative_intensity": null, "raman_active": true, "kinetic_energy": "C 44%, N 31%"}, {"frequency_cm-1": 152, "symmetry": "Au", "relative_intensity": 1, "raman_active": false, "kinetic_energy": "O 35%, C 29%, N 19%"}, {"frequency_cm-1": 153, "symmetry": "Ag", "relative_intensity": null, "raman_active": true, "kinetic_energy": "N 47%, C 38%", "motion": "turns C₃H₄N₂ groups"}, {"frequency_cm-1": 155, "symmetry": "Au", "relative_intensity": 0, "raman_active": false, "kinetic_energy": "N 46%, C 33%", "motion": "turns C₃H₄N₂ groups"}, {"frequency_cm-1": 158, "symmetry": "Ag", "relative_intensity": null, "raman_active": true, "kinetic_energy": "C 54%, N 32%", "motion": "turns C₃H₄N₂ groups"}, {"frequency_cm-1": 161, "symmetry": "Ag", "relative_intensity": null, "raman_active": true, "kinetic_energy": "C 45%, O 28%, N 18%"}, {"frequency_cm-1": 168, "symmetry": "Au", "relative_intensity": 3, "raman_active": false, "kinetic_energy": "O 31%, C 31%, N 17%"}, {"frequency_cm-1": 174, "symmetry": "Au", "relative_intensity": 2, "raman_active": false, "kinetic_energy": "C 32%, N 30%, O 17%"}, {"frequency_cm-1": 177, "symmetry": "Ag", "relative_intensity": null, "raman_active": true, "kinetic_energy": "N 40%, C 38%", "motion": "turns C₃H₄N₂ groups"}, {"frequency_cm-1": 194, "symmetry": "Au", "relative_intensity": 0, "raman_active": false, "kinetic_energy": "C 64%", "motion": "bends C₁₀H₆O₆S₂ groups"}, {"frequency_cm-1": 198, "symmetry": "Ag", "relative_intensity": null, "raman_active": true, "kinetic_energy": "O 46%, C 27%", "motion": "bends C₁₀H₆O₆S₂ groups"}, {"frequency_cm-1": 199, "symmetry": "Au", "relative_intensity": 4, "raman_active": false, "kinetic_energy": "C 39%, Mn 38%"}, {"frequency_cm-1": 210, "symmetry": "Ag", "relative_intensity": null, "raman_active": true, "kinetic_energy": "C 35%, N 27%, O 23%"}, {"frequency_cm-1": 222, "symmetry": "Au", "relative_intensity": 0, "raman_active": false, "kinetic_energy": "C 47%, O 26%", "motion": "bends C₁₀H₆O₆S₂ groups"}, {"frequency_cm-1": 238, "symmetry": "Au", "relative_intensity": 0, "raman_active": false, "kinetic_energy": "Mn 53%, C 22%"}, {"frequency_cm-1": 242, "symmetry": "Au", "relative_intensity": 1, "raman_active": false, "kinetic_energy": "Mn 58%, C 23%"}, {"frequency_cm-1": 272, "symmetry": "Ag", "relative_intensity": null, "raman_active": true, "kinetic_energy": "O 68%, C 17%", "motion": "bends C₁₀H₆O₆S₂ groups"}, {"frequency_cm-1": 309, "symmetry": "Ag", "relative_intensity": null, "raman_active": true, "kinetic_energy": "O 51%, C 32%", "motion": "bends C₁₀H₆O₆S₂ groups"}, {"frequency_cm-1": 311, "symmetry": "Au", "relative_intensity": 0, "raman_active": false, "kinetic_energy": "O 64%, C 23%", "motion": "bends C₁₀H₆O₆S₂ groups"}, {"frequency_cm-1": 337, "symmetry": "Ag", "relative_intensity": null, "raman_active": true, "kinetic_energy": "O 52%, C 35%", "motion": "bends C₁₀H₆O₆S₂ groups"}, {"frequency_cm-1": 338, "symmetry": "Au", "relative_intensity": 2, "raman_active": false, "kinetic_energy": "C 50%, O 36%", "motion": "bends C₁₀H₆O₆S₂ groups"}, {"frequency_cm-1": 353, "symmetry": "Au", "relative_intensity": 0, "raman_active": false, "kinetic_energy": "O 49%, C 38%", "motion": "bends C₁₀H₆O₆S₂ groups"}, {"frequency_cm-1": 463, "symmetry": "Au", "relative_intensity": 0, "raman_active": false, "kinetic_energy": "C 47%, O 42%", "motion": "bends C₁₀H₆O₆S₂ groups"}, {"frequency_cm-1": 473, "symmetry": "Ag", "relative_intensity": null, "raman_active": true, "kinetic_energy": "C 74%, H 23%", "motion": "bends C₁₀H₆O₆S₂ groups"}, {"frequency_cm-1": 484, "symmetry": "Ag", "relative_intensity": null, "raman_active": true, "kinetic_energy": "O 47%, C 45%", "motion": "bends C₁₀H₆O₆S₂ groups"}, {"frequency_cm-1": 511, "symmetry": "Ag", "relative_intensity": null, "raman_active": true, "kinetic_energy": "O 54%, C 32%", "motion": "bends C₁₀H₆O₆S₂ groups"}, {"frequency_cm-1": 527, "symmetry": "Au", "relative_intensity": 3, "raman_active": false, "kinetic_energy": "O 68%", "motion": "bends C₁₀H₆O₆S₂ groups"}, {"frequency_cm-1": 539, "symmetry": "Ag", "relative_intensity": null, "raman_active": true, "kinetic_energy": "C 82%", "motion": "bends C₁₀H₆O₆S₂ groups"}, {"frequency_cm-1": 562, "symmetry": "Au", "relative_intensity": 3, "raman_active": false, "kinetic_energy": "O 44%, C 33%, S 18%", "motion": "bends C₁₀H₆O₆S₂ groups"}, {"frequency_cm-1": 565, "symmetry": "Ag", "relative_intensity": null, "raman_active": true, "kinetic_energy": "C 55%, O 28%", "motion": "bends C₁₀H₆O₆S₂ groups"}, {"frequency_cm-1": 574, "symmetry": "Ag", "relative_intensity": null, "raman_active": true, "kinetic_energy": "C 40%, O 40%", "motion": "bends C₁₀H₆O₆S₂ groups"}, {"frequency_cm-1": 588, "symmetry": "Au", "relative_intensity": 0, "raman_active": false, "kinetic_energy": "C 65%, H 22%", "motion": "bends C₁₀H₆O₆S₂ groups"}, {"frequency_cm-1": 605, "symmetry": "Au", "relative_intensity": 11, "raman_active": false, "kinetic_energy": "O 38%, S 37%, C 23%", "motion": "bends C₁₀H₆O₆S₂ groups"}, {"frequency_cm-1": 634, "symmetry": "Ag", "relative_intensity": null, "raman_active": true, "kinetic_energy": "C 41%, N 34%, H 22%", "motion": "bends C₃H₄N₂ groups"}, {"frequency_cm-1": 636, "symmetry": "Au", "relative_intensity": 0, "raman_active": false, "kinetic_energy": "C 44%, N 35%, H 21%", "motion": "bends C₃H₄N₂ groups"}, {"frequency_cm-1": 638, "symmetry": "Au", "relative_intensity": 1, "raman_active": false, "kinetic_energy": "C 44%, N 34%, H 21%", "motion": "bends C₃H₄N₂ groups"}, {"frequency_cm-1": 639, "symmetry": "Ag", "relative_intensity": null, "raman_active": true, "kinetic_energy": "C 46%, N 33%, H 20%", "motion": "bends C₃H₄N₂ groups"}, {"frequency_cm-1": 650, "symmetry": "Ag", "relative_intensity": null, "raman_active": true, "kinetic_energy": "S 40%, O 32%, C 21%"}, {"frequency_cm-1": 677, "symmetry": "Ag", "relative_intensity": null, "raman_active": true, "kinetic_energy": "N 43%, C 35%, H 22%", "motion": "bends C₃H₄N₂ groups"}, {"frequency_cm-1": 677, "symmetry": "Au", "relative_intensity": 2, "raman_active": false, "kinetic_energy": "C 63%, N 17%, H 15%", "motion": "bends C₁₀H₆O₆S₂ groups"}, {"frequency_cm-1": 678, "symmetry": "Au", "relative_intensity": 3, "raman_active": false, "kinetic_energy": "C 55%, N 25%, H 17%", "motion": "bends C₃H₄N₂ groups"}, {"frequency_cm-1": 680, "symmetry": "Au", "relative_intensity": 2, "raman_active": false, "kinetic_energy": "N 43%, C 37%, H 20%", "motion": "bends C₃H₄N₂ groups"}, {"frequency_cm-1": 684, "symmetry": "Ag", "relative_intensity": null, "raman_active": true, "kinetic_energy": "N 45%, C 36%, H 18%", "motion": "bends C₃H₄N₂ groups"}, {"frequency_cm-1": 749, "symmetry": "Ag", "relative_intensity": null, "raman_active": true, "kinetic_energy": "H 63%, C 37%", "motion": "bends C₁₀H₆O₆S₂ groups"}, {"frequency_cm-1": 754, "symmetry": "Au", "relative_intensity": 3, "raman_active": false, "kinetic_energy": "H 78%, C 20%", "motion": "bends C₃H₄N₂ groups"}, {"frequency_cm-1": 756, "symmetry": "Ag", "relative_intensity": null, "raman_active": true, "kinetic_energy": "H 79%, C 20%", "motion": "bends C₃H₄N₂ groups"}, {"frequency_cm-1": 760, "symmetry": "Au", "relative_intensity": 4, "raman_active": false, "kinetic_energy": "H 78%, C 21%", "motion": "bends C₃H₄N₂ groups"}, {"frequency_cm-1": 768, "symmetry": "Au", "relative_intensity": 0, "raman_active": false, "kinetic_energy": "C 65%"}, {"frequency_cm-1": 776, "symmetry": "Ag", "relative_intensity": null, "raman_active": true, "kinetic_energy": "H 80%, C 19%", "motion": "bends C₃H₄N₂ groups"}, {"frequency_cm-1": 802, "symmetry": "Au", "relative_intensity": 6, "raman_active": false, "kinetic_energy": "H 66%, C 28%"}, {"frequency_cm-1": 807, "symmetry": "Au", "relative_intensity": 4, "raman_active": false, "kinetic_energy": "C 55%, H 42%"}, {"frequency_cm-1": 812, "symmetry": "Ag", "relative_intensity": null, "raman_active": true, "kinetic_energy": "H 78%", "motion": "bends C₃H₄N₂ groups"}, {"frequency_cm-1": 813, "symmetry": "Au", "relative_intensity": 6, "raman_active": false, "kinetic_energy": "H 49%, C 47%", "motion": "bends C₁₀H₆O₆S₂ groups"}, {"frequency_cm-1": 833, "symmetry": "Ag", "relative_intensity": null, "raman_active": true, "kinetic_energy": "H 60%, C 38%", "motion": "bends C₃H₄N₂ groups"}, {"frequency_cm-1": 834, "symmetry": "Au", "relative_intensity": 8, "raman_active": false, "kinetic_energy": "H 72%, C 26%", "motion": "bends C₃H₄N₂ groups"}, {"frequency_cm-1": 839, "symmetry": "Ag", "relative_intensity": null, "raman_active": true, "kinetic_energy": "H 71%, C 25%", "motion": "bends C₃H₄N₂ groups"}, {"frequency_cm-1": 841, "symmetry": "Au", "relative_intensity": 1, "raman_active": false, "kinetic_energy": "H 73%, C 22%", "motion": "bends C₃H₄N₂ groups"}, {"frequency_cm-1": 843, "symmetry": "Ag", "relative_intensity": null, "raman_active": true, "kinetic_energy": "C 64%, H 35%", "motion": "bends C₁₀H₆O₆S₂ groups"}, {"frequency_cm-1": 849, "symmetry": "Ag", "relative_intensity": null, "raman_active": true, "kinetic_energy": "C 75%, H 22%"}, {"frequency_cm-1": 851, "symmetry": "Ag", "relative_intensity": null, "raman_active": true, "kinetic_energy": "H 77%, C 21%", "motion": "bends C₃H₄N₂ groups"}, {"frequency_cm-1": 852, "symmetry": "Au", "relative_intensity": 0, "raman_active": false, "kinetic_energy": "H 75%, C 23%", "motion": "bends C₃H₄N₂ groups"}, {"frequency_cm-1": 865, "symmetry": "Ag", "relative_intensity": null, "raman_active": true, "kinetic_energy": "H 70%, C 25%", "motion": "bends C₃H₄N₂ groups"}, {"frequency_cm-1": 870, "symmetry": "Au", "relative_intensity": 0, "raman_active": false, "kinetic_energy": "H 74%, C 22%", "motion": "bends C₃H₄N₂ groups"}, {"frequency_cm-1": 890, "symmetry": "Ag", "relative_intensity": null, "raman_active": true, "kinetic_energy": "H 87%", "motion": "bends C₃H₄N₂ groups"}, {"frequency_cm-1": 893, "symmetry": "Au", "relative_intensity": 6, "raman_active": false, "kinetic_energy": "H 88%", "motion": "bends C₃H₄N₂ groups"}, {"frequency_cm-1": 937, "symmetry": "Ag", "relative_intensity": null, "raman_active": true, "kinetic_energy": "C 48%, N 38%", "motion": "bends C₃H₄N₂ groups"}, {"frequency_cm-1": 937, "symmetry": "Au", "relative_intensity": 0, "raman_active": false, "kinetic_energy": "C 48%, N 39%", "motion": "bends C₃H₄N₂ groups"}, {"frequency_cm-1": 940, "symmetry": "Ag", "relative_intensity": null, "raman_active": true, "kinetic_energy": "C 51%, N 37%", "motion": "bends C₃H₄N₂ groups"}, {"frequency_cm-1": 942, "symmetry": "Au", "relative_intensity": 0, "raman_active": false, "kinetic_energy": "C 52%, N 36%", "motion": "bends C₃H₄N₂ groups"}, {"frequency_cm-1": 951, "symmetry": "Ag", "relative_intensity": null, "raman_active": true, "kinetic_energy": "N 43%, C 37%, H 19%", "motion": "bends C₃H₄N₂ groups"}, {"frequency_cm-1": 953, "symmetry": "Au", "relative_intensity": 3, "raman_active": false, "kinetic_energy": "N 45%, C 37%, H 18%", "motion": "bends C₃H₄N₂ groups"}, {"frequency_cm-1": 960, "symmetry": "Ag", "relative_intensity": null, "raman_active": true, "kinetic_energy": "N 44%, C 31%, H 25%", "motion": "bends C₃H₄N₂ groups"}, {"frequency_cm-1": 960, "symmetry": "Au", "relative_intensity": 0, "raman_active": false, "kinetic_energy": "N 39%, H 31%, C 30%", "motion": "bends C₃H₄N₂ groups"}, {"frequency_cm-1": 965, "symmetry": "Ag", "relative_intensity": null, "raman_active": true, "kinetic_energy": "H 72%, C 25%", "motion": "bends C₁₀H₆O₆S₂ groups"}, {"frequency_cm-1": 966, "symmetry": "Au", "relative_intensity": 0, "raman_active": false, "kinetic_energy": "H 68%, C 26%", "motion": "bends C₁₀H₆O₆S₂ groups"}, {"frequency_cm-1": 1007, "symmetry": "Ag", "relative_intensity": null, "raman_active": true, "kinetic_energy": "C 54%, O 42%"}, {"frequency_cm-1": 1012, "symmetry": "Ag", "relative_intensity": null, "raman_active": true, "kinetic_energy": "H 75%, C 24%", "motion": "bends C₁₀H₆O₆S₂ groups"}, {"frequency_cm-1": 1013, "symmetry": "Au", "relative_intensity": 0, "raman_active": false, "kinetic_energy": "H 76%, C 24%", "motion": "bends C₁₀H₆O₆S₂ groups"}, {"frequency_cm-1": 1041, "symmetry": "Au", "relative_intensity": 19, "raman_active": false, "kinetic_energy": "O 81%", "motion": "stretches S–O symmetrically"}, {"frequency_cm-1": 1076, "symmetry": "Ag", "relative_intensity": null, "raman_active": true, "kinetic_energy": "O 41%, C 37%"}, {"frequency_cm-1": 1084, "symmetry": "Au", "relative_intensity": 0, "raman_active": false, "kinetic_energy": "C 69%, H 30%", "motion": "stretches C–C"}, {"frequency_cm-1": 1086, "symmetry": "Au", "relative_intensity": 5, "raman_active": false, "kinetic_energy": "H 60%, C 28%", "motion": "bends C₃H₄N₂ groups"}, {"frequency_cm-1": 1087, "symmetry": "Ag", "relative_intensity": null, "raman_active": true, "kinetic_energy": "H 60%, C 28%", "motion": "bends C₃H₄N₂ groups"}, {"frequency_cm-1": 1097, "symmetry": "Ag", "relative_intensity": null, "raman_active": true, "kinetic_energy": "H 58%, C 27%", "motion": "bends C₃H₄N₂ groups"}, {"frequency_cm-1": 1097, "symmetry": "Au", "relative_intensity": 5, "raman_active": false, "kinetic_energy": "H 58%, C 27%", "motion": "bends C₃H₄N₂ groups"}, {"frequency_cm-1": 1111, "symmetry": "Ag", "relative_intensity": null, "raman_active": true, "kinetic_energy": "H 67%, C 28%", "motion": "bends C₃H₄N₂ groups"}, {"frequency_cm-1": 1113, "symmetry": "Au", "relative_intensity": 2, "raman_active": false, "kinetic_energy": "H 71%, C 26%", "motion": "bends C₃H₄N₂ groups"}, {"frequency_cm-1": 1114, "symmetry": "Ag", "relative_intensity": null, "raman_active": true, "kinetic_energy": "H 48%, C 48%"}, {"frequency_cm-1": 1117, "symmetry": "Au", "relative_intensity": 2, "raman_active": false, "kinetic_energy": "H 69%, C 27%", "motion": "bends C₃H₄N₂ groups"}, {"frequency_cm-1": 1120, "symmetry": "Ag", "relative_intensity": null, "raman_active": true, "kinetic_energy": "H 66%, C 30%", "motion": "bends C₃H₄N₂ groups"}, {"frequency_cm-1": 1165, "symmetry": "Au", "relative_intensity": 4, "raman_active": false, "kinetic_energy": "C 39%, N 28%, H 25%", "motion": "stretches C–N"}, {"frequency_cm-1": 1166, "symmetry": "Ag", "relative_intensity": null, "raman_active": true, "kinetic_energy": "C 38%, H 29%, N 27%", "motion": "stretches C–N"}, {"frequency_cm-1": 1170, "symmetry": "Au", "relative_intensity": 0, "raman_active": false, "kinetic_energy": "C 38%, N 30%, H 29%", "motion": "stretches C–N"}, {"frequency_cm-1": 1170, "symmetry": "Ag", "relative_intensity": null, "raman_active": true, "kinetic_energy": "C 40%, N 30%, H 20%", "motion": "stretches C–N"}, {"frequency_cm-1": 1183, "symmetry": "Au", "relative_intensity": 8, "raman_active": false, "kinetic_energy": "H 41%, C 41%"}, {"frequency_cm-1": 1188, "symmetry": "Au", "relative_intensity": 24, "raman_active": false, "kinetic_energy": "O 30%, S 23%, N 17%"}, {"frequency_cm-1": 1188, "symmetry": "Ag", "relative_intensity": null, "raman_active": true, "kinetic_energy": "H 51%, N 27%, C 21%"}, {"frequency_cm-1": 1192, "symmetry": "Au", "relative_intensity": 12, "raman_active": false, "kinetic_energy": "H 24%, N 21%, O 21%"}, {"frequency_cm-1": 1195, "symmetry": "Ag", "relative_intensity": null, "raman_active": true, "kinetic_energy": "O 30%, H 23%, S 22%"}, {"frequency_cm-1": 1201, "symmetry": "Ag", "relative_intensity": null, "raman_active": true, "kinetic_energy": "H 50%, O 15%"}, {"frequency_cm-1": 1202, "symmetry": "Au", "relative_intensity": 0, "raman_active": false, "kinetic_energy": "H 54%, N 26%, C 19%"}, {"frequency_cm-1": 1203, "symmetry": "Ag", "relative_intensity": null, "raman_active": true, "kinetic_energy": "H 54%, C 20%, N 19%"}, {"frequency_cm-1": 1210, "symmetry": "Au", "relative_intensity": 22, "raman_active": false, "kinetic_energy": "O 34%, S 27%, H 24%", "motion": "stretches S–O antisymmetrically"}, {"frequency_cm-1": 1223, "symmetry": "Ag", "relative_intensity": null, "raman_active": true, "kinetic_energy": "H 26%, O 26%, C 25%"}, {"frequency_cm-1": 1232, "symmetry": "Au", "relative_intensity": 6, "raman_active": false, "kinetic_energy": "H 47%, C 36%"}, {"frequency_cm-1": 1235, "symmetry": "Ag", "relative_intensity": null, "raman_active": true, "kinetic_energy": "H 30%, O 27%, C 22%"}, {"frequency_cm-1": 1271, "symmetry": "Au", "relative_intensity": 0, "raman_active": false, "kinetic_energy": "C 54%, H 41%"}, {"frequency_cm-1": 1281, "symmetry": "Au", "relative_intensity": 0, "raman_active": false, "kinetic_energy": "H 56%, N 24%, C 20%", "motion": "bends C₃H₄N₂ groups"}, {"frequency_cm-1": 1281, "symmetry": "Ag", "relative_intensity": null, "raman_active": true, "kinetic_energy": "H 56%, N 24%, C 19%", "motion": "bends C₃H₄N₂ groups"}, {"frequency_cm-1": 1285, "symmetry": "Ag", "relative_intensity": null, "raman_active": true, "kinetic_energy": "H 54%, N 26%, C 19%", "motion": "bends C₃H₄N₂ groups"}, {"frequency_cm-1": 1285, "symmetry": "Au", "relative_intensity": 0, "raman_active": false, "kinetic_energy": "H 54%, N 27%, C 19%", "motion": "bends C₃H₄N₂ groups"}, {"frequency_cm-1": 1346, "symmetry": "Au", "relative_intensity": 0, "raman_active": false, "kinetic_energy": "C 53%, H 26%, N 20%", "motion": "stretches C–N antisymmetrically"}, {"frequency_cm-1": 1347, "symmetry": "Ag", "relative_intensity": null, "raman_active": true, "kinetic_energy": "C 53%, H 26%, N 20%", "motion": "stretches C–N antisymmetrically"}, {"frequency_cm-1": 1354, "symmetry": "Ag", "relative_intensity": null, "raman_active": true, "kinetic_energy": "C 52%, H 24%, N 24%", "motion": "stretches C–N antisymmetrically"}, {"frequency_cm-1": 1354, "symmetry": "Au", "relative_intensity": 0, "raman_active": false, "kinetic_energy": "C 52%, H 24%, N 23%", "motion": "stretches C–N antisymmetrically"}, {"frequency_cm-1": 1375, "symmetry": "Au", "relative_intensity": 0, "raman_active": false, "kinetic_energy": "C 74%, H 26%", "motion": "stretches C–C antisymmetrically"}, {"frequency_cm-1": 1382, "symmetry": "Ag", "relative_intensity": null, "raman_active": true, "kinetic_energy": "C 92%", "motion": "stretches C–C antisymmetrically"}, {"frequency_cm-1": 1427, "symmetry": "Au", "relative_intensity": 0, "raman_active": false, "kinetic_energy": "C 61%, H 39%", "motion": "stretches C–C antisymmetrically"}, {"frequency_cm-1": 1434, "symmetry": "Ag", "relative_intensity": null, "raman_active": true, "kinetic_energy": "C 66%, H 33%", "motion": "stretches C–C"}, {"frequency_cm-1": 1455, "symmetry": "Ag", "relative_intensity": null, "raman_active": true, "kinetic_energy": "C 42%, H 33%, N 25%"}, {"frequency_cm-1": 1455, "symmetry": "Au", "relative_intensity": 0, "raman_active": false, "kinetic_energy": "C 42%, H 33%, N 25%"}, {"frequency_cm-1": 1464, "symmetry": "Au", "relative_intensity": 0, "raman_active": false, "kinetic_energy": "C 46%, H 30%, N 24%"}, {"frequency_cm-1": 1464, "symmetry": "Ag", "relative_intensity": null, "raman_active": true, "kinetic_energy": "C 45%, H 31%, N 24%"}, {"frequency_cm-1": 1487, "symmetry": "Ag", "relative_intensity": null, "raman_active": true, "kinetic_energy": "C 56%, H 44%"}, {"frequency_cm-1": 1514, "symmetry": "Ag", "relative_intensity": null, "raman_active": true, "kinetic_energy": "C 55%, H 26%, N 18%", "motion": "stretches C–N"}, {"frequency_cm-1": 1514, "symmetry": "Au", "relative_intensity": 1, "raman_active": false, "kinetic_energy": "C 55%, H 26%, N 19%", "motion": "stretches C–N"}, {"frequency_cm-1": 1520, "symmetry": "Au", "relative_intensity": 2, "raman_active": false, "kinetic_energy": "C 54%, H 28%, N 18%", "motion": "stretches C–N"}, {"frequency_cm-1": 1523, "symmetry": "Ag", "relative_intensity": null, "raman_active": true, "kinetic_energy": "C 54%, H 27%, N 18%", "motion": "stretches C–N"}, {"frequency_cm-1": 1529, "symmetry": "Au", "relative_intensity": 1, "raman_active": false, "kinetic_energy": "C 77%, H 23%", "motion": "stretches C–C"}, {"frequency_cm-1": 1561, "symmetry": "Au", "relative_intensity": 2, "raman_active": false, "kinetic_energy": "C 48%, H 34%, N 18%"}, {"frequency_cm-1": 1561, "symmetry": "Ag", "relative_intensity": null, "raman_active": true, "kinetic_energy": "C 47%, H 34%, N 19%"}, {"frequency_cm-1": 1567, "symmetry": "Au", "relative_intensity": 1, "raman_active": false, "kinetic_energy": "C 45%, H 36%, N 19%"}, {"frequency_cm-1": 1568, "symmetry": "Ag", "relative_intensity": null, "raman_active": true, "kinetic_energy": "C 45%, H 36%, N 19%"}, {"frequency_cm-1": 1594, "symmetry": "Ag", "relative_intensity": null, "raman_active": true, "kinetic_energy": "C 93%", "motion": "stretches C–C antisymmetrically"}, {"frequency_cm-1": 1623, "symmetry": "Au", "relative_intensity": 0, "raman_active": false, "kinetic_energy": "C 87%", "motion": "stretches C–C"}, {"frequency_cm-1": 1640, "symmetry": "Ag", "relative_intensity": null, "raman_active": true, "kinetic_energy": "C 90%", "motion": "stretches C–C antisymmetrically"}, {"frequency_cm-1": 3181, "symmetry": "Au", "relative_intensity": 0, "raman_active": false, "kinetic_energy": "H 92%", "motion": "stretches C–H"}, {"frequency_cm-1": 3181, "symmetry": "Ag", "relative_intensity": null, "raman_active": true, "kinetic_energy": "H 92%", "motion": "stretches C–H"}, {"frequency_cm-1": 3203, "symmetry": "Au", "relative_intensity": 3, "raman_active": false, "kinetic_energy": "H 92%", "motion": "stretches C–H"}, {"frequency_cm-1": 3203, "symmetry": "Ag", "relative_intensity": null, "raman_active": true, "kinetic_energy": "H 92%", "motion": "stretches C–H"}, {"frequency_cm-1": 3219, "symmetry": "Ag", "relative_intensity": null, "raman_active": true, "kinetic_energy": "H 92%", "motion": "stretches C–H"}, {"frequency_cm-1": 3220, "symmetry": "Au", "relative_intensity": 0, "raman_active": false, "kinetic_energy": "H 92%", "motion": "stretches C–H"}, {"frequency_cm-1": 3227, "symmetry": "Ag", "relative_intensity": null, "raman_active": true, "kinetic_energy": "H 91%", "motion": "stretches C–H"}, {"frequency_cm-1": 3228, "symmetry": "Au", "relative_intensity": 4, "raman_active": false, "kinetic_energy": "H 91%", "motion": "stretches C–H"}, {"frequency_cm-1": 3231, "symmetry": "Ag", "relative_intensity": null, "raman_active": true, "kinetic_energy": "H 91%", "motion": "stretches C–H"}, {"frequency_cm-1": 3231, "symmetry": "Au", "relative_intensity": 0, "raman_active": false, "kinetic_energy": "H 91%", "motion": "stretches C–H"}, {"frequency_cm-1": 3240, "symmetry": "Ag", "relative_intensity": null, "raman_active": true, "kinetic_energy": "H 92%", "motion": "stretches C–H"}, {"frequency_cm-1": 3240, "symmetry": "Au", "relative_intensity": 0, "raman_active": false, "kinetic_energy": "H 92%", "motion": "stretches C–H"}, {"frequency_cm-1": 3257, "symmetry": "Ag", "relative_intensity": null, "raman_active": true, "kinetic_energy": "H 92%", "motion": "stretches C–H"}, {"frequency_cm-1": 3257, "symmetry": "Au", "relative_intensity": 2, "raman_active": false, "kinetic_energy": "H 92%", "motion": "stretches C–H"}, {"frequency_cm-1": 3258, "symmetry": "Au", "relative_intensity": 0, "raman_active": false, "kinetic_energy": "H 90%", "motion": "stretches C–H"}, {"frequency_cm-1": 3259, "symmetry": "Ag", "relative_intensity": null, "raman_active": true, "kinetic_energy": "H 90%", "motion": "stretches C–H"}, {"frequency_cm-1": 3275, "symmetry": "Au", "relative_intensity": 1, "raman_active": false, "kinetic_energy": "H 90%", "motion": "stretches C–H"}, {"frequency_cm-1": 3275, "symmetry": "Ag", "relative_intensity": null, "raman_active": true, "kinetic_energy": "H 90%", "motion": "stretches C–H"}, {"frequency_cm-1": 3315, "symmetry": "Ag", "relative_intensity": null, "raman_active": true, "kinetic_energy": "H 92%", "motion": "stretches N–H"}, {"frequency_cm-1": 3316, "symmetry": "Au", "relative_intensity": 61, "raman_active": false, "kinetic_energy": "H 92%", "motion": "stretches N–H"}, {"frequency_cm-1": 3327, "symmetry": "Au", "relative_intensity": 100, "raman_active": false, "kinetic_energy": "H 92%", "motion": "stretches N–H"}, {"frequency_cm-1": 3329, "symmetry": "Ag", "relative_intensity": null, "raman_active": true, "kinetic_energy": "H 92%", "motion": "stretches N–H"}]}, "structure": {"cell": {"a": 7.876, "b": 9.708, "c": 9.922, "alpha": 59.76, "beta": 85.48, "gamma": 75.18}, "sites": [["Mn", "1a", 0, 0, 0], ["C", "2i", 0.1416, 0.9438, 0.7111], ["C", "2i", 0.1656, 0.1766, 0.674], ["C", "2i", 0.1808, 0.2572, 0.0122], ["C", "2i", 0.1902, 0.0276, 0.5611], ["C", "2i", 0.2466, 0.6105, 0.621], ["C", "2i", 0.2595, 0.5973, 0.4892], ["C", "2i", 0.3381, 0.0087, 0.1537], ["C", "2i", 0.3959, 0.555, 0.7208], ["C", "2i", 0.4166, 0.1093, 0.1717], ["C", "2i", 0.4233, 0.5293, 0.4493], ["C", "2i", 0.4438, 0.5154, 0.3123], ["O", "2i", 0.1426, 0.4781, 0.2667], ["O", "2i", 0.1801, 0.7563, 0.1386], ["O", "2i", 0.3293, 0.5699, 0.0463], ["N", "2i", 0.1264, 0.0381, 0.7804], ["N", "2i", 0.1905, 0.1023, 0.0536], ["N", "2i", 0.2054, 0.1748, 0.5401], ["N", "2i", 0.315, 0.2659, 0.0812], ["H", "2i", 0.0816, 0.3639, 0.9326], ["H", "2i", 0.1181, 0.8227, 0.7747], ["H", "2i", 0.1644, 0.2796, 0.6889], ["H", "2i", 0.1196, 0.6618, 0.6497], ["H", "2i", 0.1435, 0.6401, 0.4139], ["H", "2i", 0.2175, 0.2757, 0.436], ["H", "2i", 0.2141, 0.9971, 0.4696], ["H", "2i", 0.3351, 0.3718, 0.0685], ["H", "2i", 0.3778, 0.877, 0.2038], ["H", "2i", 0.3855, 0.5666, 0.8242], ["H", "2i", 0.466, 0.9145, 0.7633], ["S", "2i", 0.2606, 0.5852, 0.1802]], "relaxed_in": "r²SCAN+rVV10", "starting_structure": "a measured one from the Crystallography Open Database"}, "ground_state": {"method": "r²SCAN+rVV10", "program": "dft", "energy_above_hull_meV_per_atom": 211, "magnetic_order": "ferromagnetic", "kind_of_order_is_decided_in_this_method": false}, "notes_on_the_results": {"notes": ["The Born charges, as means over directions and each element's atoms, are 2.53 for Mn, −0.01 for C, −1.56 for O, −0.63 for N, 0.25 for H and 3.36 for S. A line's dipole needn't follow from the mean Born charges, since their principal values run from −0.39 to 0.90 for C, from −2.69 to −0.86 for O, from −1.35 to −0.08 for N and from −0.06 to 1.42 for H.", "The polar mode at 34 cm⁻¹ is so soft that it would need more k-points than we allow.", "The lowest vibration at Γ, at 34 cm⁻¹, is too near zero to tell whether the crystal would distort.", "The remaining notes are on the crystal's structure and ground state.", "The magnetic order is undecided, since the lowest states are too close to rank with confidence. The spins lie 7.9 Å or more apart and hardly couple, so they would be paramagnetic at all but the lowest temperatures."]}, "run_times": {"this_property": ["r²SCAN+rVV10 finite-difference Γ-point phonons with their ground state (61 atoms, 36 k-points, spin-polarised): 86 min on 16 vCPUs (Intel Xeon).", "r²SCAN+rVV10 single point with Berry-phase polarisation, 184 runs (61 atoms, 80 k-points, spin-polarised): 26 s to 4.6 min each on 16 vCPUs, summing to 3.3 h.", "HSE06 single point (61 atoms, 18 k-points, spin-polarised): 82 s on 16 vCPUs (Intel Xeon).", "HSE06 DFPT permittivity and Born charges with their ground state (61 atoms, 18 k-points, further k-points of its own for the field's response, spin-polarised): 17 min on 32 vCPUs (Intel Xeon).", "Together these used 86 vCPU-hours."]}}